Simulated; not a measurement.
{"formula": "C17H16O4S2", "space_group": "C2/c", "property": "electric field gradients and quadrupole couplings", "method": {"name": "r²SCAN+rVV10", "program": "dft", "known_error": "In our tests on 74 crystals, 83 quadrupole couplings of various elements lay typically 10% from the measured ones, and within 25% four times in five, though small ones can be far off."}, "notes": ["The gradients are for atoms at rest. Vzz is the tensor's principal value of largest size. A coupling is the size of eQVzz/h, for the isotope's tabulated quadrupole moment Q (Stone, IAEA, INDC(NDS)-0833, 2021). A site's number counts its element's sites in the structure's order.", "Our tests had no ²H. Where water or a CH₃, NH₃ or NH₄ group turns, a measured coupling is an average, and can be far smaller.", "The remaining notes are on the crystal's structure and ground state.", "In a crystal of molecules, the gap in r²SCAN+rVV10 was typically 35 to 45% narrower than by G₀W₀ in our tests."], "caution": "Some of these results are doubtful; see the notes after them.", "structure": {"cell": {"a": 15.361, "b": 11.759, "c": 8.66, "beta": 105.41}, "sites": [["C", "4e", 0, 0.0784, 0.25], ["C", "8f", 0.042, 0.1956, 0.9976], ["C", "8f", 0.0524, 0.304, 0.9582], ["C", "8f", 0.1162, 0.3463, 0.8751], ["C", "8f", 0.1174, 0.4633, 0.8443], ["C", "8f", 0.1743, 0.2748, 0.8191], ["C", "8f", 0.1747, 0.4923, 0.26], ["C", "8f", 0.2308, 0.3192, 0.7334], ["C", "8f", 0.2311, 0.4356, 0.7037], ["H", "8f", 0.0072, 0.3667, 0.9872], ["H", "8f", 0.0532, 0.0247, 0.2263], ["H", "8f", 0.0818, 0.1237, 0.9774], ["H", "8f", 0.0731, 0.4802, 0.387], ["H", "8f", 0.1737, 0.1838, 0.8388], ["H", "8f", 0.1742, 0.4017, 0.2376], ["H", "8f", 0.226, 0.0309, 0.3669], ["H", "8f", 0.2265, 0.2363, 0.3141], ["O", "8f", 0.0923, 0.2581, 0.3887], ["O", "8f", 0.1022, 0.0743, 0.536], ["S", "8f", 0.0485, 0.1581, 0.4284]], "relaxed_in": "r²SCAN+rVV10", "starting_structure": "a measured one from the Crystallography Open Database"}, "values": {"sites": {"C1": {"Vzz_1e21_V_per_m2": 1.71, "asymmetry": 0.99}, "C2": {"Vzz_1e21_V_per_m2": -1.96, "asymmetry": 0.49}, "C3": {"Vzz_1e21_V_per_m2": 4.11, "asymmetry": 0.18}, "C4": {"Vzz_1e21_V_per_m2": 2.29, "asymmetry": 0.55}, "C5": {"Vzz_1e21_V_per_m2": 3.16, "asymmetry": 0.21}, "C6": {"Vzz_1e21_V_per_m2": 3.0, "asymmetry": 0.2}, "C7": {"Vzz_1e21_V_per_m2": 3.05, "asymmetry": 0.08}, "C8": {"Vzz_1e21_V_per_m2": 3.24, "asymmetry": 0.04}, "C9": {"Vzz_1e21_V_per_m2": 3.36, "asymmetry": 0.12}, "H1": {"Vzz_1e21_V_per_m2": 2.79, "asymmetry": 0.05, "isotope": "2H", "quadrupole_coupling_size_MHz": 0.193, "highest_NQR_line_MHz": 0.147}, "H2": {"Vzz_1e21_V_per_m2": 2.58, "asymmetry": 0.04, "isotope": "2H", "quadrupole_coupling_size_MHz": 0.178, "highest_NQR_line_MHz": 0.135}, "H3": {"Vzz_1e21_V_per_m2": 2.81, "asymmetry": 0.09, "isotope": "2H", "quadrupole_coupling_size_MHz": 0.194, "highest_NQR_line_MHz": 0.15}, "H4": {"Vzz_1e21_V_per_m2": 2.9, "asymmetry": 0.06, "isotope": "2H", "quadrupole_coupling_size_MHz": 0.2, "highest_NQR_line_MHz": 0.153}, "H5": {"Vzz_1e21_V_per_m2": 2.9, "asymmetry": 0.07, "isotope": "2H", "quadrupole_coupling_size_MHz": 0.201, "highest_NQR_line_MHz": 0.154}, "H6": {"Vzz_1e21_V_per_m2": 2.91, "asymmetry": 0.05, "isotope": "2H", "quadrupole_coupling_size_MHz": 0.201, "highest_NQR_line_MHz": 0.153}, "H7": {"Vzz_1e21_V_per_m2": 2.85, "asymmetry": 0.05, "isotope": "2H", "quadrupole_coupling_size_MHz": 0.197, "highest_NQR_line_MHz": 0.151}, "H8": {"Vzz_1e21_V_per_m2": 2.84, "asymmetry": 0.07, "isotope": "2H", "quadrupole_coupling_size_MHz": 0.196, "highest_NQR_line_MHz": 0.15}, "O1": {"Vzz_1e21_V_per_m2": 11.9, "asymmetry": 0.07, "Vzz_axis": "towards a neighbouring S", "isotope": "17O", "quadrupole_coupling_size_MHz": 7.38, "highest_NQR_line_MHz": 2.21}, "O2": {"Vzz_1e21_V_per_m2": 12.0, "asymmetry": 0.19, "Vzz_axis": "towards a neighbouring S", "isotope": "17O", "quadrupole_coupling_size_MHz": 7.43, "highest_NQR_line_MHz": 2.21}, "S": {"Vzz_1e21_V_per_m2": 2.02, "asymmetry": 0.82, "isotope": "33S", "quadrupole_coupling_size_MHz": 3.4, "highest_NQR_line_MHz": 1.88}}}, "ground_state": {"method": "r²SCAN+rVV10", "program": "dft", "energy_above_hull_meV_per_atom": 240, "magnetic_order": "none"}, "notes_on_the_results": {"notes": ["By Löwdin's projections, O1's p orbital along the axis of Vzz holds 1.45 electrons, and the two across it 1.75 each on average; O2's p orbital along the axis of Vzz holds 1.45 electrons, and the two across it 1.76 each on average. These counts move charge from anions to cations, so they compare only between sites with like neighbours, and to about 0.03 electron. In our tests such counts followed large changes of a gradient, but not always those of about 10%.", "Where the asymmetry is near 1, Vzz's sign and axis say little."]}, "run_times": {"this_property": ["r²SCAN+rVV10 single point with electric field gradients (78 atoms, 60 k-points): 26 s on 16 vCPUs (Intel Xeon).", "r²SCAN+rVV10 single point (78 atoms, 60 k-points): 39 s on 16 vCPUs (AMD EPYC).", "Together these used 17 vCPU-minutes."]}}